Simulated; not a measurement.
{"material": "amorphous SiO₂/largely crystalline HfO₂ with an oxide layer of 75% Ti and 25% Dy", "family": "dipole layers between amorphous silica and largely crystalline hafnia", "design": {"dopant": "Dy", "codopant": "Ti", "share": 75}, "added_cations_1e14_per_cm2": {"Dy": 1.81, "Ti": 5.44}, "method": "Learned potentials made this structure. NEP89 quenched the two films, and PET-MAD relaxed them, and then, with every mass set to 25 u, melted the middle of the stack at 5000 K, held it at 3200 K for 4.5 ps, cooled it to 1400 K in 9 ps and then to 100 K, and relaxed it. r²SCAN in our DFT code at 500 eV (PAW, Γ point, dipole correction) then relaxed it for up to 12 steps, towards 0.12 eV/Å. Atoms tagged 0 stayed where the potentials put them, and those tagged 2 moved as one body. The undoped stacks' and crystalline oxides' values were calculated beforehand in our DFT code, with the same PAW files. A threshold shift is the vacuum step of a blank, which is the same stack with a layer of HfO₂, less this stack's. The learned potential is poor for open 4f shells, so it melted Y in place of Dy, and only the DFT relaxation tells the two apart. There Dy is trivalent, with its 4f electrons held in the core, so their levels are left out of the gap.", "check_against_measurements": "This method missed its check: for six elements, differences between mean shifts were 0.32 V off, where 0.25 was allowed and predicting no change gives 0.44. That supports a large change's direction, and not its size. The other quantities are unchecked. Measured with Dy alone, in other stacks: about −0.25 V from a 1 nm cap, of which an unknown share reached the interface (Van Elshocht et al., Journal of Vacuum Science and Technology B 27, 209, 2009). Measured with Ti alone, in other stacks: about +0.25 V for 1 nm of its oxide (Maeng et al., Applied Physics Letters 96, 082905, 2010).", "limits": "There is no silicon channel, gate metal or fixed charge, and the layer was put at the interface by hand. The potentials have no explicit long-range electrostatics. PET-MAD's energies favour large dipoles more than r²SCAN's do, so it probably exaggerates differences between layers. The slab's free faces can set its gap. The melt's height is fixed by an assumed volume for each oxide, which the added thickness mostly repeats.", "note": "This is one small glass. Its step scatters from glass to glass by 0.6 to 1.2 V, depending on the layer, so only the mean of many is a prediction. A state's shares are as our DFT code divides it among the atoms, and another division would give other shares.", "caution": "Some of these results are doubtful; see the notes after them.", "zero_of_the_shifts": "The blank only adds HfO₂ to HfO₂, which should shift nothing, yet its vacuum step lies 0.26 ± 0.05 V from that of the stack with no layer, for an unknown cause. So the zero of these shifts is unsure by about that much, and those from the blank were mostly more negative than the measured ones. This layer's mean shift is negative from the blank and positive from the stack with no layer, so the calculation doesn't show which way it moves a threshold.", "threshold_shift_of_all_cells_V": {"mean": -0.011, "standard_error": 0.064, "cells": 127, "mean_from_the_stack_with_no_layer": 0.257}, "r2SCAN": {"vacuum_step_hafnia_less_silica_eV": -2.778, "slab_gap_eV": 2.691, "highest_filled_state_shares": {"O": 0.96, "Si": 0.03, "Hf": 0.0, "Ti": 0.01, "Dy": 0.01}, "lowest_empty_state_shares": {"O": 0.2, "Si": 0.0, "Hf": 0.04, "Ti": 0.75, "Dy": 0.0}, "threshold_shift_V": 1.862, "largest_force_left_eV_per_angstrom": 0.102, "dopants": {"Dy": {"effective_coordination_number": 4.29, "oxygen_bond_angstrom": 2.209, "share_of_its_oxygens_on_Si": 0.22, "share_of_its_oxygens_on_Hf": 0.33}, "Ti": {"effective_coordination_number": 4.46, "oxygen_bond_angstrom": 1.877, "share_of_its_oxygens_on_Si": 0.4, "share_of_its_oxygens_on_Hf": 0.48}}, "Si_O_Si_bridges": 41, "oxygens_on_one_Si": 15, "O_O_bonds": 0}, "structure_from_the_learned_potentials": {"cell_angstrom": [10.5, 10.5, 30.0], "elements": "O O O O O O O O O O Si O O Si O Si O Si Si Si O O Si O Si Si O O O O O O O O O Si Si Si Si O O O O Si Si Si Si O O O O O O Si O Si Si Si O Si Si O O O Si O O O O O O O O O Hf O O Hf O O O O Hf Hf O Hf Hf O O O O O O O Hf Hf Hf O O O Hf O O O O Hf O O O O O Hf Hf O O O O Hf O O O Hf Hf O O Hf Hf O O O Hf O Hf O O Hf Hf O Hf O Hf O O O O O O Ti O Ti O O Ti O Ti O Ti O Dy O Ti O O O O Dy O", "tags": "11111101011001100110110011000111111010000000110010101101010001010100000021221212222211112112111112211221111222121222221121212211222221111121221111111111111111111111111", "positions_angstrom": [[1.763, 5.274, 11.638], [3.696, 4.165, 13.016], [9.448, 9.751, 11.213], [1.107, 0.605, 10.61], [9.647, 5.013, 11.385], [9.714, 5.366, 17.251], [4.453, 9.65, 7.194], [1.387, 3.79, 16.34], [8.537, 1.467, 6.745], [8.449, 7.277, 10.761], [3.235, 5.576, 12.276], [7.376, 3.233, 5.432], [0.946, 4.693, 7.434], [3.629, 2.535, 12.882], [5.898, 0.033, 10.99], [6.876, 3.673, 9.355], [5.668, 2.308, 6.957], [7.602, 10.193, 16.189], [1.554, 2.166, 10.787], [7.638, 4.477, 6.473], [7.392, 4.818, 10.347], [6.971, 2.128, 9.849], [7.037, 1.801, 6.217], [3.736, 7.984, 9.253], [1.064, 2.365, 17.048], [10.349, 10.272, 9.99], [4.227, 7.091, 6.846], [0.634, 2.072, 7.025], [2.06, 8.692, 7.327], [9.862, 7.705, 12.909], [1.273, 5.338, 18.898], [4.158, 5.904, 10.961], [9.187, 9.768, 16.498], [0.617, 2.942, 11.895], [0.517, 7.03, 15.211], [10.15, 5.696, 7.458], [9.959, 6.567, 14.075], [1.544, 3.213, 7.763], [5.978, 0.838, 9.604], [6.539, 0.26, 5.84], [0.088, 8.867, 9.159], [5.784, 6.479, 8.822], [7.687, 3.846, 7.971], [4.573, 2.698, 8.083], [5.964, 9.208, 11.938], [4.826, 7.036, 10.026], [0.469, 8.68, 7.577], [9.09, 5.178, 6.332], [5.724, 7.954, 10.96], [5.279, 3.87, 8.998], [4.934, 9.249, 13.143], [10.352, 9.984, 6.802], [3.047, 2.186, 11.405], [8.817, 8.405, 11.871], [9.738, 0.863, 8.932], [0.437, 4.538, 12.173], [5.798, 6.813, 7.215], [8.724, 5.753, 10.339], [4.536, 1.378, 9.039], [9.944, 0.983, 7.332], [3.575, 8.362, 7.664], [7.457, 8.925, 12.568], [6.461, 5.6, 6.386], [2.658, 1.805, 14.015], [6.073, 9.755, 7.057], [5.44, 6.448, 14.982], [9.519, 5.755, 8.951], [6.605, 8.215, 6.905], [3.15, 3.108, 7.422], [6.627, 10.364, 8.472], [1.504, 2.949, 9.351], [10.481, 7.232, 7.06], [4.683, 1.392, 22.751], [0.564, 7.678, 17.817], [1.181, 8.113, 24.14], [1.178, 9.367, 22.557], [0.769, 10.234, 18.595], [6.43, 5.528, 23.04], [8.244, 10.48, 19.159], [1.183, 6.641, 22.752], [6.429, 4.154, 24.51], [8.177, 9.369, 22.557], [9.93, 5.53, 23.04], [4.683, 2.861, 24.142], [7.312, 0.687, 14.942], [1.216, 3.909, 20.421], [9.761, 1.302, 19.159], [10.008, 5.27, 20.855], [8.18, 6.644, 22.75], [6.41, 5.21, 20.917], [2.987, 2.751, 20.55], [1.184, 4.115, 22.56], [4.783, 5.015, 18.858], [6.356, 10.457, 20.789], [3.167, 6.347, 19.068], [1.129, 9.257, 20.431], [3.22, 1.337, 19.072], [2.932, 1.714, 24.568], [2.93, 4.154, 24.518], [0.08, 5.08, 13.678], [8.068, 3.703, 20.576], [9.926, 1.715, 24.567], [2.933, 6.965, 24.568], [4.952, 2.346, 18.9], [6.435, 2.618, 20.876], [6.462, 6.498, 19.259], [2.98, 5.247, 20.854], [6.43, 9.405, 24.516], [8.181, 1.397, 22.742], [4.681, 6.643, 22.749], [2.851, 0.026, 20.786], [9.928, 0.279, 23.041], [4.8, 3.744, 20.49], [6.429, 6.962, 24.567], [9.931, 6.965, 24.566], [4.687, 9.368, 22.555], [4.678, 4.116, 22.559], [2.93, 0.279, 23.04], [8.109, 5.008, 19.04], [9.928, 2.749, 20.562], [1.18, 1.392, 22.757], [4.668, 9.07, 20.403], [4.682, 8.113, 24.14], [4.307, 0.01, 15.397], [2.931, 9.406, 24.509], [8.181, 2.863, 24.136], [1.118, 5.744, 16.605], [4.777, 7.607, 18.934], [8.181, 4.121, 22.554], [6.435, 1.712, 24.565], [8.18, 8.113, 24.141], [9.929, 4.156, 24.512], [6.433, 0.276, 23.04], [4.662, 10.384, 18.909], [6.726, 0.46, 17.365], [9.82, 6.429, 19.104], [8.193, 9.03, 20.481], [10.072, 7.986, 20.508], [1.181, 2.864, 24.144], [2.697, 7.99, 20.222], [2.932, 5.526, 23.045], [9.926, 9.406, 24.512], [10.035, 0.077, 20.928], [7.262, 3.903, 16.342], [8.17, 7.611, 18.954], [5.018, 2.711, 15.667], [1.99, 9.34, 15.739], [8.524, 3.863, 17.447], [3.078, 6.126, 17.011], [5.556, 1.314, 14.778], [3.153, 6.756, 13.345], [7.94, 2.45, 18.865], [2.612, 0.721, 15.479], [6.839, 8.77, 15.89], [0.472, 9.371, 16.842], [6.435, 7.964, 20.748], [7.01, 6.993, 15.643], [8.467, 6.426, 14.692], [3.97, 8.182, 14.656], [5.099, 1.886, 13.099], [6.42, 1.006, 19.08], [9.87, 2.485, 17.353], [2.793, 1.741, 17.097], [0.796, 0.962, 16.157], [1.252, 2.364, 18.81], [5.076, 4.694, 16.455], [6.595, 6.244, 17.243]]}, "structure_after_r2SCAN": {"cell_angstrom": [10.5, 10.5, 30.0], "elements": "O O O O O O O O O O Si O O Si O Si O Si Si Si O O Si O Si Si O O O O O O O O O Si Si Si Si O O O O Si Si Si Si O O O O O O Si O Si Si Si O Si Si O O O Si O O O O O O O O O Hf O O Hf O O O O Hf Hf O Hf Hf O O O O O O O Hf Hf Hf O O O Hf O O O O Hf O O O O O Hf Hf O O O O Hf O O O Hf Hf O O Hf Hf O O O Hf O Hf O O Hf Hf O Hf O Hf O O O O O O Ti O Ti O O Ti O Ti O Ti O Dy O Ti O O O O Dy O", "tags": "11111101011001100110110011000111111010000000110010101101010001010100000021221212222211112112111112211221111222121222221121212211222221111121221111111111111111111111111", "positions_angstrom": [[1.741, 5.416, 11.602], [3.716, 4.225, 12.87], [9.369, 9.793, 11.161], [1.074, 0.628, 10.652], [9.63, 4.995, 11.389], [10.232, 5.962, 17.252], [4.453, 9.65, 7.194], [1.971, 4.382, 16.362], [8.537, 1.467, 6.745], [8.423, 7.272, 10.758], [3.253, 5.62, 12.174], [7.376, 3.233, 5.432], [0.946, 4.693, 7.434], [3.778, 2.62, 12.742], [5.926, 0.025, 10.99], [6.876, 3.673, 9.355], [5.668, 2.308, 6.957], [8.077, 10.845, 16.07], [1.57, 2.18, 10.789], [7.638, 4.477, 6.473], [7.386, 4.822, 10.348], [6.971, 2.128, 9.852], [7.037, 1.801, 6.217], [3.736, 7.984, 9.253], [1.639, 2.958, 17.075], [10.344, 10.282, 9.98], [4.227, 7.091, 6.846], [0.634, 2.072, 7.025], [2.06, 8.692, 7.327], [9.987, 7.795, 12.778], [1.808, 6.026, 18.866], [4.15, 5.882, 10.856], [9.646, 10.448, 16.427], [0.71, 3.021, 11.92], [0.963, 7.266, 14.956], [10.15, 5.696, 7.458], [10.222, 6.77, 14.018], [1.544, 3.213, 7.763], [5.978, 0.838, 9.604], [6.539, 0.26, 5.84], [0.088, 8.867, 9.159], [5.784, 6.479, 8.822], [7.687, 3.846, 7.971], [4.573, 2.698, 8.083], [5.967, 9.227, 11.965], [4.836, 7.057, 10.009], [0.469, 8.68, 7.577], [9.09, 5.178, 6.332], [5.672, 7.948, 11.031], [5.279, 3.87, 8.998], [4.958, 9.374, 13.187], [10.352, 9.984, 6.802], [3.093, 2.147, 11.353], [8.819, 8.424, 11.824], [9.738, 0.863, 8.932], [0.46, 4.617, 12.158], [5.798, 6.813, 7.215], [8.72, 5.748, 10.333], [4.536, 1.378, 9.039], [9.944, 0.983, 7.332], [3.575, 8.362, 7.664], [7.467, 8.889, 12.602], [6.461, 5.6, 6.386], [2.905, 1.952, 13.977], [6.073, 9.755, 7.057], [5.744, 6.961, 14.971], [9.519, 5.755, 8.951], [6.605, 8.215, 6.905], [3.15, 3.108, 7.422], [6.627, 10.364, 8.472], [1.504, 2.949, 9.351], [10.481, 7.232, 7.06], [5.233, 2.187, 22.726], [0.975, 8.316, 17.687], [1.731, 8.908, 24.116], [1.728, 10.162, 22.533], [1.205, 10.873, 18.621], [6.98, 6.323, 23.016], [8.784, 11.169, 19.118], [1.733, 7.436, 22.728], [6.979, 4.949, 24.486], [8.727, 10.164, 22.533], [10.48, 6.325, 23.016], [5.233, 3.656, 24.118], [7.769, 1.305, 14.812], [1.758, 4.656, 20.404], [10.288, 2.025, 19.177], [10.537, 6.04, 20.83], [8.73, 7.439, 22.726], [6.935, 6.014, 20.878], [3.538, 3.529, 20.527], [1.734, 4.911, 22.536], [5.264, 5.744, 18.798], [6.908, 11.22, 20.761], [3.673, 7.094, 18.995], [1.655, 9.997, 20.433], [3.812, 2.082, 19.074], [3.482, 2.509, 24.544], [3.48, 4.95, 24.494], [0.127, 5.217, 13.656], [8.595, 4.454, 20.575], [10.476, 2.51, 24.543], [3.483, 7.76, 24.544], [5.552, 3.079, 18.906], [6.961, 3.447, 20.977], [6.973, 7.236, 19.174], [3.522, 6.044, 20.831], [6.98, 10.2, 24.491], [8.731, 2.192, 22.717], [5.231, 7.439, 22.724], [3.415, 0.781, 20.763], [10.478, 1.074, 23.017], [5.346, 4.518, 20.476], [6.979, 7.758, 24.543], [10.481, 7.76, 24.542], [5.237, 10.163, 22.531], [5.228, 4.911, 22.535], [3.48, 1.074, 23.016], [8.605, 5.713, 19.0], [10.473, 3.521, 20.544], [1.73, 2.187, 22.733], [5.198, 9.808, 20.372], [5.232, 8.908, 24.116], [4.88, 0.671, 15.447], [3.481, 10.201, 24.485], [8.731, 3.658, 24.112], [1.591, 6.316, 16.561], [5.289, 8.342, 18.907], [8.731, 4.916, 22.53], [6.985, 2.507, 24.54], [8.73, 8.908, 24.117], [10.479, 4.952, 24.487], [6.983, 1.071, 23.015], [5.23, 11.101, 18.866], [7.283, 1.162, 17.28], [10.319, 7.138, 19.044], [8.721, 9.748, 20.46], [10.611, 8.728, 20.45], [1.731, 3.66, 24.12], [3.208, 8.751, 20.142], [3.482, 6.322, 23.02], [10.476, 10.201, 24.488], [10.568, 0.843, 20.931], [7.679, 4.448, 16.464], [8.686, 8.32, 18.931], [5.48, 3.411, 15.392], [2.411, 9.824, 15.746], [9.026, 4.489, 17.467], [3.529, 6.891, 16.918], [5.994, 1.929, 14.628], [3.302, 6.766, 13.283], [8.467, 3.135, 18.913], [3.138, 1.101, 15.526], [7.351, 9.41, 15.85], [0.897, 10.088, 16.862], [6.957, 8.722, 20.696], [7.338, 7.645, 15.518], [8.819, 6.833, 14.834], [3.925, 8.242, 14.58], [5.308, 2.118, 12.938], [6.976, 1.658, 18.98], [10.419, 3.139, 17.366], [3.337, 2.316, 17.108], [1.316, 1.513, 16.281], [1.806, 3.012, 18.828], [5.572, 5.272, 16.445], [7.062, 6.932, 17.158]]}, "notes_on_the_results": {"known_limit": "Where our DFT code holds a lanthanide's 4f shell in the core, it uses pslibrary's PAW files with an added f projector. That projector was set by agreement with VASP, so a repeat in VASP isn't wholly independent. "}, "run_times": ["melt and quench of 2 cells with the learned potential PET-MAD, 64 runs (167 atoms): 2,048 to 5,146 s each on 4 vCPUs (AMD EPYC, Intel Xeon).", "r²SCAN relaxation in our DFT code, 127 runs (167 atoms): 100 to 1,174 s each on 16 vCPUs (AMD EPYC, Intel Xeon).", "HSE06 single point in our DFT code, 4 runs (167 atoms): 507 to 1,115 s each on 16 vCPUs (AMD EPYC, Intel Xeon)."]}